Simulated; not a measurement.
{"formula": "RbK5O3", "space_group": "C2/m", "property": "relaxed structure and formation energy", "method": {"name": "r²SCAN+rVV10", "program": "dft"}, "notes": ["A learned potential took the relaxation's first steps, and DFT finished it. No distortion of lower symmetry was looked for, except any that an order of spins or orbitals brings, so the crystal may be unstable against one.", "The hull is built from a list of measured and predicted phases of these elements, in the same method. Most of those were relaxed by a learned potential and then loosely by DFT, which in a few left the potential's cell as it was.", "A label such as K1 counts that element's sites, in the structure's order.", "The formation energy is relative to bcc Rb, bcc K and O₂ molecules.", "Our list of phases has no other structure of this formula, so none was compared."], "caution": "Some of these results are doubtful; see the notes after them.", "values": {"formation_energy_eV_per_atom": -1.11, "energy_above_hull_meV_per_atom": 91, "cohesive_energy_eV_per_atom": 2.66, "band_gap_eV": 0.81, "gap_is_direct": false, "least_direct_gap_eV": 0.87, "density_g_per_cm3": 2.36, "volume_Å3_per_atom": 25.74, "magnetic_order": "none", "dimensions_of_bonding": 3, "is_polar": false, "nearest_neighbours_Å": {"K–O": 2.61, "Rb–O": 2.71}, "neighbours": {"Rb": "3 O (1 at 2.71, 1 at 2.77 and 1 at 2.80 Å) [distorted RbO₃ trigonal plane]", "K1, K2, K3 and K4": "3 O at 2.61 to 2.67 Å [KO₃ trigonal plane]", "O1": "4 K (2 at 2.62 and 2 at 2.66 Å) and 2 Rb at 2.71 Å [OK₄Rb₂ octahedron, angles 77 to 103°]", "O2": "6 K (4 at 2.65 and 2 at 2.66 Å) [OK₆ octahedron, angles 73 to 107°]", "O3 and O4": "5 K at 2.61 to 2.67 Å and 1 Rb at 2.77 to 2.80 Å [OK₅Rb octahedron, angles 73 to 113°]"}, "shortest_distances_of_other_pairs_Å": {"K–K": 3.15, "Rb–K": 3.33}, "lowest_mixture_of_other_formulas": [{"formula": "K2O", "space_group": "Fm-3m", "share_of_atoms": 0.667, "formation_energy_eV_per_atom": -1.214, "structure_is_from": "the Materials Project"}, {"formula": "RbKO", "space_group": "Pnma", "share_of_atoms": 0.333, "formation_energy_eV_per_atom": -1.174, "structure_is_by_analogy": true}], "energy_above_that_mixture_meV_per_atom": 91}, "structure": {"cell": {"a": 12.072, "b": 8.429, "c": 9.663, "beta": 109.56}, "sites": [["Rb", "4i", 0.2339, 0, 0.0435], ["K", "4g", 0, 0.3104, 0], ["K", "4i", 0.097, 0, 0.2905], ["K", "4i", 0.4461, 0, 0.6284], ["K", "8j", 0.175, 0.187, 0.6521], ["O", "2a", 0, 0, 0], ["O", "2c", 0, 0, 0.5], ["O", "4i", 0.3268, 0, 0.3479], ["O", "4i", 0.34, 0, 0.8262]], "relaxed_in": "r²SCAN+rVV10", "before_relaxation": {"source": "a calculated one from the Alexandria database", "space_group": "C2/m", "cell": {"a": 12.305, "b": 8.732, "c": 9.9, "beta": 111.07}, "sites": [["Rb", "4i", 0.2327, 0, 0.0407], ["K", "4g", 0, 0.3099, 0], ["K", "4i", 0.1004, 0, 0.293], ["K", "4i", 0.4414, 0, 0.6269], ["K", "8j", 0.1704, 0.1888, 0.6575], ["O", "2a", 0, 0, 0], ["O", "2c", 0, 0, 0.5], ["O", "4i", 0.3302, 0, 0.3423], ["O", "4i", 0.3388, 0, 0.826]]}}, "notes_on_the_results": {"notes": ["The relaxed crystal is itself among the listed phases, one from Alexandria.", "No moments survive from a start with parallel spins.", "The band gap is indirect, from the zone-boundary point k = (0.5, 0.5, 0) to Γ. The least direct gap lies at Γ. Here k is in the reciprocal axes of the conventional cell.", "At its size, the gap in r²SCAN+rVV10 is typically 20 to 40% too narrow, by our tests, and can be under half the real one."], "on_the_method": {"known_error": "On compounds with a large volume per atom in our tests, it missed measured formation enthalpies by 0.06 eV per atom and volumes by 1.7% on average. Its competing phases and elements may have used any of our builds. Put on one zero, their energies agreed within 0.13 meV per atom in nine of ten, but about one magnetic run in fifty ended in another state."}}, "run_times": {"relaxation_and_ground_state": ["The learned potential PET-MAD, first guess at the structure, which DFT may not use (18 atoms): 15 s on 4 vCPUs (Intel Xeon).", "r²SCAN+rVV10 single point (18 atoms, 18 k-points, spin-polarised): 37 s on 4 vCPUs (Intel Xeon).", "r²SCAN+rVV10 single point (18 atoms, 84 k-points): 18 s on 16 vCPUs (Intel Xeon).", "r²SCAN+rVV10 relaxation (18 atoms, 48 k-points, 5 steps): 24 s on 16 vCPUs (Intel Xeon).", "r²SCAN+rVV10 single point with band energies, 2 runs (18 atoms, 48 k-points): 15 s (bands at 30 k-points) and 31 s (bands at 104 k-points) on 16 vCPUs (Intel Xeon).", "Together these used 27 vCPU-minutes."]}}